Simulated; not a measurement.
{"material": "amorphous Ni₅₀Pd₅₀", "nominal_atomic_percent": {"Ni": 50.0, "Pd": 50.0}, "how_its_cells_were_made": "The learned potential PET-MAD-S 1.6 cooled 6 melts of about 100 atoms (starting temperature 1500 to 1700 K) at 11 to 39 K/ps, with its pressure corrected to DFT's, to 45% of their starting temperature, and then to 300 K in a few ps. VASP, in r²SCAN at one k-point, without spin, then relaxed each glass's atoms and volume at 0 K. So fast a quench leaves more disorder than a real glass has, and the composition may really crystallise or unmix.", "cell": "Number 3 of 6. One cell's values scatter about the glass's.", "atoms_in_the_cell": {"Ni": 50, "Pd": 50}, "structure": {"method": "A learned potential's quench, relaxed in r²SCAN by VASP.", "cubic_cell_side_angstrom": 10.926, "positions_angstrom": {"Ni": [[2.05, 4.37, 2.63], [7.53, 1.95, 0.69], [8.5, 6.94, 5.24], [4.11, 7.89, 3.74], [0.76, 2.3, 3.35], [0.81, 6.2, 8.75], [0.47, 5.62, 1.14], [6.51, 10.7, 0.25], [3.96, 10.48, 3.25], [5.71, 3.59, 3.57], [2.07, 6.67, 2.55], [10.63, 8.27, 8.46], [8.8, 10.9, 0.11], [1.91, 9.94, 0.71], [8.98, 2.68, 7.65], [9.78, 1.7, 1.79], [10.0, 6.98, 10.5], [9.66, 9.85, 2.13], [5.39, 6.37, 0.23], [8.6, 4.79, 6.25], [3.36, 9.32, 9.83], [2.11, 5.58, 6.87], [5.35, 1.9, 10.67], [8.64, 7.84, 3.13], [6.44, 0.9, 4.44], [5.7, 0.81, 6.99], [4.98, 0.03, 9.24], [6.41, 7.43, 4.23], [10.92, 7.89, 1.82], [0.59, 0.12, 2.38], [7.35, 2.92, 5.31], [10.55, 6.42, 3.68], [2.61, 1.04, 1.93], [6.91, 9.97, 7.91], [6.31, 6.09, 8.8], [6.83, 6.69, 2.06], [9.17, 6.13, 1.61], [4.1, 0.63, 5.27], [10.45, 4.18, 2.74], [10.43, 9.28, 10.79], [0.58, 9.78, 6.59], [7.75, 0.21, 2.36], [4.28, 10.56, 0.81], [0.3, 0.6, 0.14], [3.08, 9.36, 5.46], [7.87, 2.53, 3.01], [9.0, 3.88, 1.05], [7.69, 6.32, 10.7], [7.94, 9.69, 4.33], [4.3, 7.19, 6.03]], "Pd": [[4.97, 4.27, 9.94], [2.76, 0.25, 7.33], [3.81, 8.09, 1.18], [10.9, 4.16, 7.33], [8.11, 5.02, 3.59], [2.09, 8.07, 7.56], [9.58, 10.84, 8.56], [4.9, 2.87, 5.79], [8.3, 8.48, 9.19], [5.79, 8.56, 10.06], [3.27, 2.5, 3.79], [2.3, 4.19, 9.07], [3.85, 3.23, 1.24], [5.65, 9.57, 5.28], [2.82, 5.48, 0.39], [9.0, 9.04, 6.56], [5.48, 1.37, 2.24], [6.63, 3.59, 7.6], [2.24, 2.82, 6.39], [8.01, 8.58, 0.83], [1.89, 7.23, 4.95], [4.18, 2.32, 8.34], [1.65, 0.36, 4.68], [1.5, 7.68, 10.59], [10.66, 6.76, 6.38], [4.55, 5.71, 2.52], [0.89, 1.99, 8.79], [9.74, 3.08, 4.9], [7.72, 4.01, 9.84], [1.94, 9.09, 3.02], [1.18, 10.18, 9.11], [2.85, 1.15, 10.33], [9.58, 2.14, 10.13], [0.92, 4.61, 4.81], [4.39, 4.99, 7.4], [8.11, 0.68, 6.31], [6.02, 9.26, 2.48], [10.49, 4.55, 10.01], [3.79, 6.82, 9.18], [8.88, 6.02, 8.32], [10.82, 1.25, 6.49], [6.51, 4.22, 1.33], [6.22, 5.34, 5.47], [1.05, 2.96, 0.74], [10.58, 8.93, 4.39], [7.22, 1.29, 9.06], [3.56, 5.04, 4.79], [9.67, 0.58, 4.09], [6.73, 7.57, 6.92], [4.56, 9.11, 7.65]]}}, "density": {"method": "The volume that VASP's r²SCAN gave after the learned potential's quench.", "known_error": "Against 31 measured amorphous metals it was 3% high on average, and its root-mean-square error in a change was 9%.", "g_per_cm3": 10.5}, "resistivity": {"method": "Calculated by the Kubo–Greenwood formula, in r²SCAN without spin, by our plane-wave PAW DFT code, at 500 eV on a shifted 3×3×3 mesh. The formula's delta function is broadened to a half-width of 0.1 eV at 1/e of its height. The conductivity is averaged over the axes. The structure is VASP's relaxed one, with no thermal motion, so the temperature enters only by the Fermi function. Spin–orbit coupling, localisation beyond the cell, and a real sample's impurities, voids and surfaces are left out.", "known_error": "It narrowly missed our bar on 93 measured amorphous metals with under 40% of Mn, Fe and Co. It was about 10% low on average, and the root-mean-square error of the logarithm was 26% (32% among films), against 53% for one constant. By a split made afterwards, the 71 that are based on transition metals give 21% against 28%, with 83% of clearly different pairs in the right order, where our bar is 85%. All ten that measure over 300 µΩ cm came out at 0.4 to 0.7 of that. Only one of the 93 held nitrogen, and none was a boride or phosphide of an early transition metal.", "cautions": ["Some of these results are doubtful; see the notes after them."], "at_300_k_microohm_cm": 62.0, "at_other_broadenings_microohm_cm": {"0.05 eV": 62.0, "0.2 eV": 68.6, "0.4 eV": 90.9}, "notes_on_the_results": {"cautions": ["In this cell, Bragg reflections are stronger than in most of our glasses, and such partial order can lower the resistivity.", "Among the 16 checked alloys that were calculated at under 100 µΩ cm, one constant did nearly as well as this method (27% against 24%), and so good a conductor can need a larger cell."]}}, "density_of_states": {"method": "Our sums over the same levels, in r²SCAN without spin, by our plane-wave PAW DFT code, each broadened by exp(−x²/s²) with s = 0.15 eV, and counting both spins.", "known_error": "It wasn't checked against measurements. A measured Sommerfeld coefficient is larger than the bare one, by the electrons' coupling to vibrations and spins.", "at_the_fermi_level_per_ev_and_atom": 2.4}, "run_times": ["r²SCAN ground state and Kubo–Greenwood sums in our DFT code (100 atoms): 320 s on 16 vCPUs (AMD EPYC)."]}